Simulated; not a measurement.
{"formula": "As2S3", "space_group": "C2/m", "property": "Seebeck coefficient against doping and temperature", "of": {"carriers": "electrons"}, "method": {"name": "Boltzmann equation at a constant relaxation time, on HSE06's bands with spin–orbit coupling, as our own script fitted them to its levels and r²SCAN's", "program": "The DFT code and BoltzTraP2 26.3.1", "known_error": "In our tests on 16 doped crystals with gaps under 1 eV in r²SCAN, it missed 66 measured coefficients by 20 μV/K in the median, and nine in ten by under 70."}, "notes": ["BoltzTraP2 interpolated the bands from 607 k-points that symmetry leaves distinct, and misses further points near the edges by about 2 meV.", "Each mass is that of one parabolic band with as many electrons and the same conductivity or Seebeck coefficient.", "While one sign of carrier conducts, the coefficient depends on how the relaxation time changes with energy, and not on its length. The second set of values has scattering in proportion to the density of states, which in doped crystals missed measurements by more, nearly always falling short, and sometimes had the wrong sign.", "The highest power factor is sought among the dopings of 10¹⁷ to 10²¹ per cm³ that give the coefficient the carriers' own sign, and leave the Fermi level within 0.5 eV of the gap.", "Doping only moves the Fermi level in the static crystal's bands, which is crude at 10²¹ per cm³. Phonon drag and polarons are left out, and whether the crystal can be so doped or so heated isn't calculated."], "caution": "Some of these results are doubtful; see the notes after them.", "structure": {"cell": {"a": 13.394, "b": 3.557, "c": 9.2, "beta": 95.42}, "sites": [["As", "4i", 0.1124, 0, 0.4292], ["As", "4i", 0.2965, 0, 0.8665], ["S", "4i", 0.139, 0, 0.9547], ["S", "4i", 0.2621, 0, 0.3308], ["S", "4i", 0.468, 0, 0.7059]], "relaxed_in": "r²SCAN+rVV10", "starting_structure": "a calculated one from the Open Quantum Materials Database"}, "values": {"net_doping_per_cm3": [1e+18, 1e+19, 1e+20, 1e+21], "seebeck_coefficient_microvolt_per_K": {"300 K": [-565, -369, -182, -31], "600 K": [-640, -442, -245, -62], "900 K": [-674, -477, -279, -88]}, "seebeck_coefficient_with_scattering_by_density_of_states_microvolt_per_K": {"300 K": [-486, -295, -143, -42], "600 K": [-611, -414, -228, -68], "900 K": [-662, -465, -271, -82]}, "seebeck_coefficient_by_axis_microvolt_per_K": {"best conducting": {"300 K": [-569, -372, -185, -31], "600 K": [-642, -443, -246, -60], "900 K": [-674, -476, -278, -83]}, "second": {"300 K": [-541, -346, -181, -42], "600 K": [-655, -457, -263, -81], "900 K": [-698, -502, -305, -118]}, "third": {"300 K": [-558, -360, -153, 12], "600 K": [-590, -391, -191, -23], "900 K": [-622, -428, -231, -100]}}, "conductivity_over_relaxation_time_1e18_per_ohm_m_s": {"300 K": [0.062, 0.62, 6.1, 51], "600 K": [0.058, 0.58, 5.7, 51], "900 K": [0.055, 0.55, 5.5, 49]}, "conductivity_over_relaxation_time_by_axis_1e18_per_ohm_m_s": {"best conducting": {"300 K": [0.15, 1.5, 15, 130], "600 K": [0.15, 1.5, 15, 130], "900 K": [0.14, 1.4, 14, 120]}, "second": {"300 K": [0.019, 0.19, 1.7, 19], "600 K": [0.017, 0.17, 1.7, 20], "900 K": [0.018, 0.18, 1.8, 20]}, "third": {"300 K": [0.013, 0.13, 1.2, 3.0], "600 K": [0.0097, 0.096, 0.87, 3.1], "900 K": [0.0073, 0.072, 0.67, 3.5]}}, "undoped_seebeck_coefficient_microvolt_per_K": {"900 K": -366}, "undoped_seebeck_coefficient_with_scattering_by_density_of_states_microvolt_per_K": {"900 K": -651}, "undoped_seebeck_coefficient_by_axis_microvolt_per_K": {"best conducting": {"900 K": -471}, "second": {"900 K": -88}, "third": {"900 K": 227}}, "undoped_conductivity_over_relaxation_time_1e18_per_ohm_m_s": {"900 K": 0.0032}, "undoped_conductivity_over_relaxation_time_by_axis_1e18_per_ohm_m_s": {"best conducting": {"900 K": 0.0077}, "second": {"900 K": 0.0013}, "third": {"900 K": 0.00073}}, "undoped_carriers_of_each_sign_per_cm3": {"900 K": 4.1e+16}, "fermi_level_above_the_conduction_band_bottom_eV": {"300 K": [-0.1, -0.04, 0.04, 0.22], "600 K": [-0.26, -0.14, -0.01, 0.23], "900 K": [-0.43, -0.25, -0.06, 0.22]}, "conductivity_mass_in_electron_masses": {"300 K": [0.45, 0.46, 0.47, 0.55], "600 K": [0.49, 0.49, 0.49, 0.56], "900 K": [0.51, 0.51, 0.52, 0.57]}, "seebeck_mass_in_electron_masses": {"300 K": [1.7, 1.8, 1.8, 1.0], "600 K": [1.6, 1.6, 1.5, 1.0], "900 K": [1.4, 1.4, 1.3, 1.0]}, "highest_power_factor_over_relaxation_time_1e10_W_per_m_K2_s": {"300 K": 21, "600 K": 40, "900 K": 55}, "doping_at_that_power_factor_per_cm3": {"300 K": 1e+20, "600 K": 2e+20, "900 K": 3e+20}, "seebeck_coefficient_at_that_power_factor_microvolt_per_K": {"300 K": -154, "600 K": -172, "900 K": -175}, "gap_of_these_bands_eV": 1.42}, "ground_state": {"method": "r²SCAN+rVV10", "program": "dft", "energy_above_hull_meV_per_atom": 61, "magnetic_order": "none"}, "notes_on_the_results": {"notes": ["The bands are r²SCAN's, corrected by a fit to HSE06's own levels at 51 k-points. Near the edges the fit misses a point that is left out of it by about 12 meV, on average.", "The bands have a gap of 1.42 eV, against a gap of 0.99 eV in r²SCAN with spin–orbit coupling.", "Within 0.3 eV of their bottom, the conduction bands have minima at a point near k = (0.11, 0, 0.37) (2 valleys), at the zone-boundary point k = (1, 0, 0) (one valley, 0.03 eV higher), at the zone-boundary point k = (0, 0, 0.5) (one valley, 0.06 eV higher) and at the zone-boundary point k = (1, 0, −0.5) (one valley, 0.11 eV higher). Here k is in the reciprocal axes of the conventional cell. Near the conduction band's bottom the fit misses one of HSE06's own levels by 26 meV, so a valley there may be only the fit's, and the electrons' masses and coefficients may be well off. Valleys with a barrier of under 15 meV between them count as one.", "The undoped values hang on the gap, and the coefficient above all on the assumption that electrons and holes have the same relaxation time. At 900 K they hold only for a perfect crystal, since a real one's defects can outnumber so few carriers. At 300 and 600 K the gap is too wide for the sums to give them.", "The values without an axis are for grains of all orientations side by side. In so low a symmetry the axes are the conductivity's principal ones, which are found anew at each doping and temperature. It can conduct under 5% as well along the third as it does at best, so the coefficient there is of little use, and a few carriers of the other sign can set it.", "The remaining notes are on the crystal's structure and ground state.", "The crystal lies 61 meV per atom above another structure of this formula, a measured one (COD 9008211) in space group P2_1/c, whose strongest bonds, judged by their lengths, form layers.", "At its size, the gap in r²SCAN+rVV10 is typically 20 to 40% too narrow, by our tests, and can be under half the real one."]}, "run_times": {"this_property": ["r²SCAN single point, 2 runs (10 atoms): 12 s (60 k-points) and 24 s (180 k-points) on 4 vCPUs (AMD EPYC).", "r²SCAN single point with band energies (10 atoms, 60 k-points, bands at 89 k-points): 7 s on 16 vCPUs (AMD EPYC).", "r²SCAN single point with band energies, 2 runs (10 atoms, 60 k-points): 11 s (bands at 48 k-points) and 14 s (bands at 73 k-points) on 4 vCPUs (AMD EPYC).", "r²SCAN+SOC single point with band energies, 10 runs (10 atoms, 60 k-points): from 10 s (bands at 9 k-points) to 34 s (bands at 129 k-points) on 16 vCPUs (AMD EPYC), summing to 3.6 min.", "Gaussian-process model of a hybrid's correction to the bands, 4 runs: 2 to 3 s each on 4 vCPUs (AMD EPYC), summing to 11 s.", "HSE06+SOC single point with band energies, 3 runs (10 atoms, 25 k-points, light settings): from 61 s (bands at 12 k-points) to 86 s (bands at 18 k-points) on 16 vCPUs (AMD EPYC), summing to 3.8 min.", "BoltzTraP2, band interpolation and Boltzmann transport (10 atoms, 9 bands, 607 irreducible k-points): 32 s on 4 vCPUs (AMD EPYC).", "BoltzTraP2, band interpolation and search for valleys (10 atoms, 9 bands, 607 irreducible k-points): 22 s on 4 vCPUs (AMD EPYC).", "Together these used 2.1 vCPU-hours."]}}